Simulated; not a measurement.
{"material": "amorphous Mg₀.₇Y₀.₃O₀.₈₄N₀.₂₁ on 4H-SiC", "family": "amorphous insulators on GaN and silicon carbide", "design": {"channel": "4H-SiC", "host": "Mg", "guest": "Y", "share": 0.3, "nitrogen": 0.2}, "what": "one cell of amorphous Mg₀.₇Y₀.₃O₀.₈₄N₀.₂₁", "formula": "Mg42Y18N12O51", "method": "Quenched from the melt with the learned potential PET-MAD, which also gave the vibrations, and relaxed with its cell in r²SCAN (our DFT code). The gap with vibrations is from one snapshot, so its difference from the gap at rest is noisy. A gap is at Γ. It passes over one filled level for every 20 anions, and up to as many empty ones that are spread over fewer than ten atoms. The optical permittivity is from r²SCAN in VASP.", "check_against_measurements": {"summary": "Barriers for holes were compared with 18 photoemission values from three groups, mostly of simple oxides on GaN. A change of insulator within one group's values was 0.63 eV off, against 1.03 eV for predicting no change, but among the metal oxides alone it was hardly better than predicting no change. Barriers for electrons failed the same check (1.6 eV off, no better than no change), and oxynitrides, the interface's own dipole and the other properties are unchecked.", "properties": {"barrier for holes": {"bar": "missed, with an error in a change of 0.63 eV, where 0.5 was allowed and predicting no change gives 1.03", "least_change_taken_as_resolved": "0.65 eV"}}, "failed": {"barrier for electrons": "an error in a change of 1.63 eV, against a bar of 0.50 and 1.60 for predicting no change"}}, "known_limit": "Against 12 measured cases on GaN and SiC, ten of this method's conduction edges were within about 0.8 eV, as often high as low. MgO's was about 3 eV too low, and that of an oxide of Al and Ti 1.5 eV too high. So a change in the barrier for electrons between insulators was no better than predicting none.", "caveats": ["By our own rule, a cell is partly crystallised if its cations' strongest Bragg peak is over half a perfect crystal's. Glassy ones have 0.15 to 0.4 of it, and some lie between.", "The hybrid's gaps of these glasses can miss those of real films by about 2 eV either way. Silica's is 9.9 eV against a measured 8.9 (Afanas'ev and Stesmans, 2000), and MgO's barriers on GaN are 2.3 eV for holes and 0.1 for electrons, against a measured 1.2 and 2.8 (Supardan and colleagues, 2019)."], "quench_ps": 14.4, "partly_crystallised": false, "density_g_cm3": 3.762, "optical_permittivity_zz": 3.759, "gap_ev": {"r2scan": 2.597, "hse06": 3.319, "dielectric_dependent_pbe0": 4.16, "dielectric_dependent_pbe0_with_vibrations": 4.072}, "cations": {"Mg": {"anions_around": 4.286, "median_bond_angstrom": 2.033}, "Y": {"anions_around": 5.944, "median_bond_angstrom": 2.307}}, "largest_force_left_ev_angstrom": 0.048, "structure_from_learned_potential": {"lattice_angstrom": [[11.693, 0.0, 0.0], [0.0, 11.693, 0.0], [0.0, 0.0, 11.693]], "sites_fractional": [["Y", 0.8352, 0.7089, 0.7261], ["O", 0.8954, 0.9835, 0.6003], ["Y", 0.5455, 0.431, 0.5886], ["O", 0.5107, 0.6293, 0.5477], ["Mg", 0.4426, 0.7897, 0.5105], ["O", 0.9108, 0.2252, 0.0178], ["O", 0.7872, 0.7034, 0.0746], ["Mg", 0.6406, 0.473, 0.8953], ["Mg", 0.413, 0.5628, 0.8941], ["O", 0.6753, 0.3225, 0.4979], ["Y", 0.8528, 0.4272, 0.6463], ["O", 0.003, 0.6541, 0.3145], ["Mg", 0.0446, 0.9353, 0.2893], ["Mg", 0.8518, 0.7213, 0.3656], ["O", 0.9545, 0.1016, 0.7995], ["Mg", 0.6621, 0.0437, 0.0522], ["O", 0.8268, 0.8627, 0.8467], ["Y", 0.7323, 0.9221, 0.5356], ["O", 0.5197, 0.6996, 0.8705], ["Mg", 0.9351, 0.1434, 0.6332], ["O", 0.9122, 0.4611, 0.1035], ["O", 0.815, 0.2491, 0.6869], ["O", 0.2668, 0.0851, 0.6758], ["Mg", 0.5929, 0.6376, 0.7314], ["O", 0.0275, 0.1082, 0.2978], ["O", 0.6341, 0.0396, 0.6434], ["Mg", 0.8149, 0.1977, 0.8547], ["Y", 0.7559, 0.3236, 0.0966], ["N", 0.3345, 0.7821, 0.6443], ["N", 0.0433, 0.0089, 0.0768], ["O", 0.5476, 0.6931, 0.1486], ["Mg", 0.243, 0.3128, 0.9658], ["Mg", 0.6759, 0.6722, 0.5093], ["O", 0.3973, 0.2504, 0.9032], ["O", 0.5031, 0.2469, 0.6582], ["O", 0.7129, 0.547, 0.6215], ["Mg", 0.0076, 0.6095, 0.572], ["Mg", 0.541, 0.7919, 0.2814], ["Y", 0.4472, 0.0666, 0.6251], ["N", 0.9713, 0.5626, 0.7505], ["Mg", 0.9413, 0.9451, 0.7577], ["O", 0.0995, 0.3725, 0.3274], ["Mg", 0.5432, 0.0229, 0.3712], ["Y", 0.3662, 0.797, 0.8341], ["N", 0.7933, 0.9935, 0.14], ["Y", 0.1762, 0.8788, 0.0411], ["Mg", 0.9763, 0.2457, 0.3812], ["O", 0.3727, 0.5218, 0.0493], ["Mg", 0.3259, 0.9218, 0.3274], ["O", 0.1251, 0.4405, 0.9565], ["Mg", 0.4469, 0.9016, 0.077], ["O", 0.1584, 0.8252, 0.2296], ["Mg", 0.1293, 0.483, 0.796], ["Mg", 0.025, 0.3468, 0.0509], ["O", 0.71, 0.3257, 0.9041], ["O", 0.2061, 0.9056, 0.849], ["O", 0.908, 0.8799, 0.362], ["N", 0.673, 0.8041, 0.3899], ["O", 0.7048, 0.0502, 0.4032], ["Mg", 0.101, 0.721, 0.8228], ["Mg", 0.9163, 0.1081, 0.1573], ["O", 0.224, 0.3752, 0.7015], ["O", 0.1654, 0.2727, 0.1099], ["Y", 0.4196, 0.1525, 0.1836], ["O", 0.3394, 0.7799, 0.0353], ["Mg", 0.1577, 0.2137, 0.7003], ["Mg", 0.4458, 0.5718, 0.3976], ["O", 0.7734, 0.5726, 0.3298], ["N", 0.0433, 0.7217, 0.9979], ["O", 0.2653, 0.0802, 0.2985], ["Mg", 0.6875, 0.6033, 0.1835], ["Y", 0.8801, 0.8704, 0.0322], ["O", 0.5184, 0.186, 0.345], ["Mg", 0.0333, 0.1222, 0.9422], ["Mg", 0.3913, 0.3354, 0.7547], ["Mg", 0.2215, 0.4006, 0.2114], ["N", 0.3804, 0.7293, 0.3421], ["O", 0.5867, 0.1953, 0.0898], ["O", 0.9605, 0.4598, 0.5022], ["O", 0.4785, 0.9517, 0.2339], ["Y", 0.6377, 0.9351, 0.8115], ["O", 0.88, 0.722, 0.5379], ["O", 0.1349, 0.9195, 0.4597], ["Mg", 0.5704, 0.2246, 0.9204], ["Mg", 0.2095, 0.5795, 0.0054], ["O", 0.036, 0.8168, 0.694], ["Mg", 0.1497, 0.0945, 0.4282], ["Mg", 0.0653, 0.6872, 0.1652], ["O", 0.6682, 0.7862, 0.6651], ["N", 0.252, 0.6195, 0.8281], ["Y", 0.3087, 0.0772, 0.8745], ["Y", 0.1659, 0.393, 0.5057], ["O", 0.5486, 0.4674, 0.3113], ["N", 0.4969, 0.4796, 0.7681], ["O", 0.6422, 0.4743, 0.0742], ["O", 0.1656, 0.593, 0.5274], ["N", 0.0713, 0.213, 0.5401], ["O", 0.2008, 0.5815, 0.1906], ["O", 0.4289, 0.9571, 0.4736], ["O", 0.6809, 0.097, 0.888], ["Mg", 0.1526, 0.121, 0.1769], ["Mg", 0.7663, 0.9359, 0.2935], ["Mg", 0.4431, 0.3352, 0.3657], ["Mg", 0.6917, 0.2069, 0.3637], ["N", 0.3665, 0.4363, 0.4885], ["Y", 0.8978, 0.5863, 0.9659], ["O", 0.1647, 0.1961, 0.8708], ["O", 0.3759, 0.333, 0.2115], ["N", 0.8201, 0.306, 0.2891], ["O", 0.5911, 0.8989, 0.9936], ["O", 0.4497, 0.9747, 0.7937], ["Mg", 0.6673, 0.2047, 0.6256], ["Mg", 0.4898, 0.4426, 0.1449], ["O", 0.737, 0.6066, 0.8565], ["Y", 0.3203, 0.592, 0.6413], ["Mg", 0.9788, 0.866, 0.5164], ["Mg", 0.7036, 0.4276, 0.3668], ["Mg", 0.6264, 0.7302, 1.0], ["Mg", 0.376, 0.6652, 0.153], ["Y", 0.1949, 0.6858, 0.3619], ["Y", 0.1998, 0.9069, 0.642], ["Y", 0.941, 0.4769, 0.2998], ["O", 0.328, 0.0278, 0.0549]]}, "structure_after_r2scan": {"lattice_angstrom": [[11.654, -0.111, -0.084], [-0.111, 11.748, -0.075], [-0.084, -0.075, 11.626]], "sites_fractional": [["Y", 0.8348, 0.7069, 0.7251], ["O", 0.8963, 0.9811, 0.6008], ["Y", 0.5435, 0.4305, 0.5892], ["O", 0.5107, 0.6286, 0.5486], ["Mg", 0.4429, 0.7888, 0.5106], ["O", 0.91, 0.2244, 0.018], ["O", 0.7885, 0.7042, 0.0777], ["Mg", 0.6394, 0.4717, 0.8944], ["Mg", 0.4126, 0.5662, 0.895], ["O", 0.6802, 0.3261, 0.5034], ["Y", 0.8479, 0.424, 0.6402], ["O", 0.0049, 0.6552, 0.3146], ["Mg", 0.0476, 0.9372, 0.2908], ["Mg", 0.8512, 0.7209, 0.3621], ["O", 0.9546, 0.1008, 0.8009], ["Mg", 0.6637, 0.0435, 0.0493], ["O", 0.828, 0.8615, 0.8482], ["Y", 0.7301, 0.9232, 0.5352], ["O", 0.5176, 0.7032, 0.8673], ["Mg", 0.9351, 0.1417, 0.6336], ["O", 0.9126, 0.461, 0.1019], ["O", 0.818, 0.2476, 0.6877], ["O", 0.2657, 0.0864, 0.6737], ["Mg", 0.5924, 0.6381, 0.7311], ["O", 0.0267, 0.1101, 0.3006], ["O", 0.6325, 0.0403, 0.6423], ["Mg", 0.817, 0.1974, 0.8551], ["Y", 0.7557, 0.3228, 0.0967], ["N", 0.3316, 0.7819, 0.6426], ["N", 0.0459, 0.01, 0.0782], ["O", 0.5476, 0.6949, 0.1461], ["Mg", 0.2446, 0.315, 0.9677], ["Mg", 0.6776, 0.6735, 0.5094], ["O", 0.4, 0.2517, 0.9051], ["O", 0.5041, 0.2475, 0.6613], ["O", 0.7125, 0.5487, 0.6224], ["Mg", 0.0058, 0.6083, 0.5716], ["Mg", 0.5398, 0.7912, 0.2825], ["Y", 0.4459, 0.0674, 0.625], ["N", 0.97, 0.562, 0.7504], ["Mg", 0.9424, 0.9441, 0.759], ["O", 0.0992, 0.3729, 0.3269], ["Mg", 0.5427, 0.0248, 0.3717], ["Y", 0.3646, 0.7986, 0.8352], ["N", 0.7937, 0.993, 0.1394], ["Y", 0.1775, 0.8816, 0.0424], ["Mg", 0.9757, 0.2475, 0.3821], ["O", 0.3716, 0.5198, 0.0485], ["Mg", 0.3229, 0.9218, 0.3258], ["O", 0.1265, 0.4404, 0.9557], ["Mg", 0.4495, 0.8966, 0.077], ["O", 0.164, 0.8282, 0.2333], ["Mg", 0.1281, 0.4835, 0.796], ["Mg", 0.0239, 0.3489, 0.048], ["O", 0.7109, 0.3265, 0.9011], ["O", 0.2058, 0.906, 0.8491], ["O", 0.9098, 0.8782, 0.3576], ["N", 0.6743, 0.8025, 0.3893], ["O", 0.7063, 0.0513, 0.4026], ["Mg", 0.0995, 0.7189, 0.8222], ["Mg", 0.9172, 0.1083, 0.1574], ["O", 0.2252, 0.3765, 0.7037], ["O", 0.1609, 0.2728, 0.1086], ["Y", 0.4222, 0.1493, 0.181], ["O", 0.3362, 0.776, 0.036], ["Mg", 0.1587, 0.2146, 0.701], ["Mg", 0.4452, 0.5699, 0.3982], ["O", 0.7742, 0.5711, 0.3265], ["N", 0.0443, 0.722, 0.9984], ["O", 0.2654, 0.0807, 0.2998], ["Mg", 0.686, 0.6048, 0.1824], ["Y", 0.8811, 0.87, 0.0347], ["O", 0.5198, 0.1873, 0.346], ["Mg", 0.0351, 0.1237, 0.9448], ["Mg", 0.3923, 0.3361, 0.7578], ["Mg", 0.221, 0.4006, 0.2112], ["N", 0.3821, 0.7255, 0.3428], ["O", 0.5888, 0.1931, 0.0887], ["O", 0.958, 0.4587, 0.4993], ["O", 0.4776, 0.9497, 0.2346], ["Y", 0.6372, 0.9338, 0.8091], ["O", 0.8781, 0.7191, 0.5356], ["O", 0.133, 0.9231, 0.4617], ["Mg", 0.5726, 0.2226, 0.9184], ["Mg", 0.2092, 0.5824, 0.0048], ["O", 0.0341, 0.8148, 0.6934], ["Mg", 0.1491, 0.0965, 0.433], ["Mg", 0.069, 0.6892, 0.1666], ["O", 0.6687, 0.7866, 0.664], ["N", 0.2515, 0.6214, 0.8279], ["Y", 0.3092, 0.078, 0.8739], ["Y", 0.1659, 0.3928, 0.5065], ["O", 0.5471, 0.4659, 0.312], ["N", 0.4952, 0.4813, 0.7684], ["O", 0.6411, 0.4722, 0.0742], ["O", 0.1646, 0.5911, 0.5285], ["N", 0.0695, 0.2152, 0.5419], ["O", 0.2014, 0.5818, 0.1909], ["O", 0.4303, 0.9557, 0.4731], ["O", 0.682, 0.0966, 0.8865], ["Mg", 0.1505, 0.1259, 0.1822], ["Mg", 0.7669, 0.9355, 0.2932], ["Mg", 0.4406, 0.3342, 0.3624], ["Mg", 0.6939, 0.2079, 0.3659], ["N", 0.3642, 0.4333, 0.4859], ["Y", 0.8952, 0.5876, 0.9671], ["O", 0.1669, 0.1957, 0.8715], ["O", 0.3745, 0.329, 0.2063], ["N", 0.8189, 0.3077, 0.2896], ["O", 0.5909, 0.8982, 0.9906], ["O", 0.4491, 0.9771, 0.7922], ["Mg", 0.6672, 0.205, 0.6289], ["Mg", 0.4883, 0.4402, 0.1424], ["O", 0.7329, 0.61, 0.8589], ["Y", 0.3205, 0.5917, 0.6432], ["Mg", 0.977, 0.8646, 0.515], ["Mg", 0.703, 0.4284, 0.367], ["Mg", 0.6281, 0.7312, 0.998], ["Mg", 0.3757, 0.6634, 0.1549], ["Y", 0.1963, 0.6854, 0.365], ["Y", 0.1987, 0.9064, 0.6437], ["Y", 0.9414, 0.4773, 0.2995], ["O", 0.3348, 0.024, 0.0514]]}, "run_times": ["r²SCAN and HSE06 on the channel's crystal in our DFT code (8 atoms): 8 s on 16 vCPUs (Intel Xeon).", "melt, quench and vibrations of the glass with PET-MAD, 6 runs (123 atoms): 876 to 2,279 s each on 4 vCPUs (AMD EPYC, Intel Xeon).", "r²SCAN relaxation of the glass in our DFT code, 6 runs (123 atoms): 94 to 448 s each on 16 vCPUs (AMD EPYC, Intel Xeon).", "levels of the glass in our DFT code, once with HSE06 and twice with dielectric-dependent PBE0, 6 runs (123 atoms): 321 to 802 s each on 16 vCPUs (AMD EPYC, Intel Xeon).", "melt and quench of the insulator on the channel with PET-MAD, 10 runs (295 atoms): 813 to 1,459 s each on 16 vCPUs (AMD EPYC, Intel Xeon).", "r²SCAN relaxation of the stack in our DFT code, 10 runs (391 atoms): 237 to 589 s each on 16 vCPUs (AMD EPYC, Intel Xeon)."]}